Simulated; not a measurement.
{"formula": "Ba2PdZn4Si3", "space_group": "P-4m2", "property": "Bader charges", "method": {"name": "r²SCAN, with Bader's analysis of the density", "program": "our DFT code", "known_error": "In our tests on over 100 crystals, our DFT code's and VASP's mean charges of an element differed by 0.01 e in the median, and by about 0.3 e at most, in perchlorates, where our DFT code's match a calculation with all the electrons."}, "notes": ["Sites are numbered by element in the order of the structure's list, and are given only where an element's atoms differ by 0.05 e or more.", "A Bader charge is not an oxidation state: in a salt it's usually smaller, and in an alloy it also counts how the atoms share the space.", "Our own script averages the atoms' charges, and gives any maximum of the density on a bond between two like atoms of a non-metal or metalloid to those atoms.", "Electrons between the atoms, as in an electride, count as an atom's unless the density has a maximum there."], "values": {"mean_charges_e": {"Ba": 1.23, "Pd": -0.62, "Zn": 0.09, "Si": -0.73}, "charges_of_unlike_sites_e": {"Si1": -0.52, "Si2": -0.83}, "mean_basin_volumes_Å3": {"Ba": 24.6, "Pd": 21.6, "Zn": 16.1, "Si": 23.2}}, "structure": {"cell": {"a": 4.446, "c": 10.377}, "sites": [["Ba", "2g", 0, 0.5, 0.2498], ["Pd", "1a", 0, 0, 0], ["Zn", "1c", 0.5, 0.5, 0.5], ["Zn", "1d", 0, 0, 0.5], ["Zn", "2g", 0, 0.5, 0.8776], ["Si", "1b", 0.5, 0.5, 0], ["Si", "2g", 0, 0.5, 0.6295]], "relaxed_in": "r²SCAN", "starting_structure": "a calculated one from the Alexandria database"}, "ground_state": {"method": "r²SCAN", "program": "our DFT code", "energy_above_hull_meV_per_atom": 76, "magnetic_order": "none"}, "run_times": {"this_property": ["Our DFT code, r²SCAN single point with Bader charges (10 atoms, 432 k-points): 35 s on 4 vCPUs (AMD EPYC)."]}}